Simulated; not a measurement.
{"formula": "Ag2Nb4O11", "space_group": "R3c", "property": "piezoelectric response", "method": {"name": "r²SCAN, from the Berry phases and stresses of strained cells, the Born charges and the vibrations at Γ, at 0 K", "program": "dft", "known_error": "In our tests of r²SCAN on three crystals like wurtzite, d₃₃ was 2 to 20% from the measured one, and a soft crystal's coefficients, or those whose electrons' and atoms' parts largely cancel, can be much further off."}, "notes": ["The coefficients are the independent ones of one domain, in Voigt's notation, with x along a and y in the plane of a and b. e is for a held strain, and d for a free crystal. Both change sign in the inverted crystal.", "The remaining notes are on the crystal's structure and ground state.", "A measured crystal that otherwise matches it is reported with a distortion to a lower symmetry, which the calculated one lacks.", "r²SCAN puts Cu's and Ag's filled d levels too high, so such a compound's gap is typically 0.8 to 1.5 eV too narrow, and can close."], "values": {"largest_longitudinal_e_C_per_m2": null, "largest_longitudinal_d_pC_per_N": null, "largest_shear_d_pC_per_N": null, "size_of_hydrostatic_d_pC_per_N": null, "largest_longitudinal_g_mV_m_per_N": null, "largest_thickness_coupling_k2_percent": null, "largest_shear_thickness_coupling_k2_percent": null, "largest_clamped_film_e31f_C_per_m2": null, "largest_harvesting_figure_GPa": null, "e_C_per_m2": null, "d_pC_per_N": null}, "structure": {"cell": {"a": 6.208, "c": 37.245}, "sites": [["Ag", "6a", 0, 0, 0], ["Ag", "6a", 0, 0, 0.1585], ["Nb", "6a", 0, 0, 0.3272], ["Nb", "18b", 0.0038, 0.3663, 0.0795], ["O", "6a", 0, 0, 0.2405], ["O", "6a", 0, 0, 0.4263], ["O", "18b", 0.0356, 0.2772, 0.3634], ["O", "18b", 0.0833, 0.3878, 0.4685], ["O", "18b", 0.0856, 0.4176, 0.2484]], "relaxed_in": "r²SCAN", "starting_structure": "a calculated one from the Materials Project"}, "ground_state": {"method": "r²SCAN", "program": "dft", "energy_above_hull_meV_per_atom": 5, "magnetic_order": "none"}, "notes_on_the_results": {"notes": ["No reliable coefficients were found. With the atoms free, the lowest eigenvalue of the elastic constants, which counts a shear's constant twice, is −25.7 GPa, and still −15.1 GPa with the vibrations and strains stiffened by their likely error, so in this method the structure is mechanically unstable. The lowest eigenvalue belongs to a strain in the proportions ε₅ = −0.6, ε₆ = 1, with x along a and y in the plane of a and b. What the strained cells gave in r²SCAN follows. Those numbers are for a cell that is held in this shape, and don't count as results. Elastic constants, with the atoms free and no field: C₁₁ = 204, C₁₂ = 211, C₁₃ = 95.2, C₃₃ = 221, C₄₄ = 10.5 and C₁₄ = 14.8 GPa. Piezoelectric stress coefficients, with x along a and y in the plane of a and b: e₁₅ = −4.36, e₂₂ = −1.18, e₃₁ = −0.40 and e₃₃ = −5.32 C/m²."]}, "run_times": {"this_property": ["r²SCAN DFPT Γ-point phonons, permittivity and Born charges with their ground state (34 atoms, 49 k-points, further k-points of its own for the field's response): 4.0 min on 16 vCPUs (Intel Xeon).", "r²SCAN single point with Berry-phase polarisation (34 atoms, 4×4×4 k-mesh): 64 s on 4 vCPUs (Intel Xeon).", "r²SCAN single point with Berry-phase polarisation, 4 runs (34 atoms, 4×4×4 k-mesh): 28 to 43 s each on 16 vCPUs (Intel Xeon), summing to 2.3 min.", "Together these used 1.8 vCPU-hours."]}}